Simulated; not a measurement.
{"formula": "Ba3Ru2O9", "space_group": "R-3c", "property": "magnetic ground state among collinear orders", "method": {"name": "r²SCAN", "program": "dft", "known_error": "On oxides and halides that come out as metals without a U in our tests, it told rightly whether a magnet has a net moment or is an antiferromagnet in 25 of 44, and gave moments to 32 of 38 that have no magnetic order. Its competing phases and elements may have used one too. Put on one zero, their energies agreed within 0.13 meV per atom in nine of ten, but about one magnetic run in fifty ended in another state."}, "notes": ["The moments are spins alone, and a site's is that within a sphere whose radius is about 0.4 of its atom's shortest bond. That holds only a third to three quarters of a 4d or 5d ion's spin.", "A label such as O2 counts that element's sites, in the structure's order.", "The polarisation is averaged over about 0.1 eV.", "Without a U, r²SCAN can turn an insulating oxide or halide with moments into a metal.", "r²SCAN can give a metal moments that are too large, or that the real one lacks, and can choose the wrong order."], "caution": "Some of these results are doubtful; see the notes after them.", "structure": {"cell": {"a": 10.013, "c": 13.894}, "sites": [["Ba", "18e", 0.3329, 0, 0.25], ["Ru", "12c", 0, 0, 0.1476], ["O", "18e", 0.853, 0, 0.25], ["O", "36f", 0.0003, 0.1613, 0.4126]], "relaxed_in": "r²SCAN", "starting_structure": "a calculated one from the Alexandria database"}, "values": {"magnetic_order": "ferromagnetic", "kind_of_order_is_decided_in_this_method": true, "net_moment_μB_per_formula_unit": 4.0, "magnetisation_T": 0.23, "site_moments_μB": {"Ru": 0.94, "O2": 0.17}, "spin_polarisation_at_fermi_level_percent": 100, "whole_band_gap_of_the_insulating_spin_eV": 1.72, "list_of_orders": [{"order": "parallel spins", "energy_meV_per_magnetic_atom": 0}, {"order": "spins opposed in none of the Ru–Ru pairs at 2.85 Å, none at 4.10 Å and 2/3 at 5.81 Å", "energy_meV_per_magnetic_atom": 9.4}, {"order": "spins opposed in none of the Ru–Ru pairs at 2.85 Å, all at 4.10 Å and 1/3 at 5.81 Å", "energy_meV_per_magnetic_atom": 36}, {"order": "spins opposed in all of the Ru–Ru pairs at 2.85 Å, none at 4.10 Å and 2/3 at 5.81 Å", "energy_meV_per_magnetic_atom": 41}]}, "ground_state": {"method": "r²SCAN", "program": "dft", "energy_above_hull_meV_per_atom": 0}, "notes_on_the_results": {"notes": ["By their coarse meshes of k-points, the list's energies can be several meV off.", "This is the lowest state found from 15 collinear starts. The list's distances and energies, per Ru, are from rougher runs with fewer k-points, on the structure relaxed from parallel spins. The list leaves out further states, from +48 up.", "The Ru ions lie on a symmetry axis and, by a rough count from the net moment, may have their d level partly filled. Uniform strains that split it led to no clearly lower state, but no run started from a Jahn–Teller distortion that alternates from ion to ion. So r²SCAN could have missed a gap that needs such a distortion, or an order of the orbitals or charges.", "It is a half-metal, with its gap in the minority spin.", "The ground state leaves out spin–orbit coupling, which is strong on Ru, and can change or remove the moments, and with them the order and any gap."]}}